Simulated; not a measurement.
{"formula": "CaF2", "space_group": "Fm-3m", "property": "a dopant's or impurity's charge states, levels and formation energy", "of": {"defect": "Ce on Ca's site"}, "series": ["Guests on Ca's site in CaF2 (Fm-3m)", "Ce on Ca's site in different crystals"], "results": {"r²SCAN": {"method": {"name": "r²SCAN supercell at one k-point, searched from several starting structures in PBEsol, corrected for its size, and set against HSE06's band edges, with the energies of the states that are stable or nearly so from a larger supercell of 117 atoms", "program": "VASP 6.6.1 for the supercells and the alignment of the band edges, and our DFT code for the host's permittivities, gap in HSE06 and competing phases, with our own scripts for the search, the relaxations and the size correction", "known_error": "Levels of a 4f shell weren't checked against measurement. In r²SCAN, Eu's lay 1.1 and 2.9 eV nearer the valence band, in two crystals, than an empirical model of spectra puts them. Formation energies were checked only for 8 interstitial 3d metals in Si, and were 0.43 eV (16%) from measured ones on average, and mostly too low.", "formation_energies": "They are VASP's, all lowered by 0.03 eV, which is our DFT code's difference from it on single points at a charge of +1, each with its own elements. That is because VASP's PAW files here are lighter."}, "values": {"host_band_gap_in_HSE06_eV": 9.44, "stable_charges": [2, 1, 0, -2], "further_charges_may_be_stable": true, "transition_levels": [{"charges": "+2/+1", "above_valence_band_eV": 3.36, "below_conduction_band_eV": 6.09}, {"charges": "+1/0", "above_valence_band_eV": 8.14, "below_conduction_band_eV": 1.31}, {"charges": "0/-2", "above_valence_band_eV": 9.15, "below_conduction_band_eV": 0.29}], "formation_energy_with_fermi_level_at_valence_band_top_eV": {"+2": -9.34, "+1": -5.98, "0": 2.16, "-1": 11.33, "-2": 20.46}, "formation_energy_with_fermi_level_in_mid_gap_eV": -1.26, "growth_for_these_energies": {"chemical_potentials_from_elements_at_0_K_eV": {"Ce": 0.0, "Ca": 0.0}}, "unpaired_electrons": {"+2": 0, "+1": 1, "0": 2, "-2": 4}, "capture_of_a_carrier": {"charge_before": 2, "captures": "electron", "zero_phonon_line_eV": 6.09, "relaxation_energy_eV": 1.49, "mean_phonon_energy_meV": 60, "huang_rhys_factor": 24.8, "classical_barrier_to_nonradiative_capture_eV": 3.54, "emission_peak_if_radiative_eV": 4.6, "emission_width_at_300_K_eV": 0.78}}, "bader_charges": {"method": "Bader's partition of r²SCAN's density in our DFT code, on VASP's structures and spins, in units of e. They are usually much smaller than formal charges.", "by_the_cell's_charge": {"+2": {"guest": 2.69, "atom_that_it_replaces": 1.69, "nearest_neighbours": [{"element": "F", "count": 8, "mean_charge": -0.77, "in_the_perfect_crystal": -0.85}]}, "+1": {"guest": 2.34, "atom_that_it_replaces": 1.69, "nearest_neighbours": [{"element": "F", "count": 8, "mean_charge": -0.83, "in_the_perfect_crystal": -0.85}]}, "0": {"guest": 1.82, "atom_that_it_replaces": 1.69, "nearest_neighbours": [{"element": "F", "count": 8, "mean_charge": -0.85, "in_the_perfect_crystal": -0.85}]}, "−2": {"guest": 0.69, "atom_that_it_replaces": 1.69, "nearest_neighbours": [{"element": "F", "count": 7, "mean_charge": -0.86, "in_the_perfect_crystal": -0.85}]}}}, "second_code": {"method": "Our DFT code repeated the stable states in r²SCAN as single points on VASP's structures and spins, with its own PAW files and its own energies of the elements. It then searched each for a lower electronic state, with the spin free and the atoms held. The structures, the band edges, any change in a larger supercell and any hydrogen-like estimate are taken from the first calculation, so those aren't checked.", "levels_above_valence_band": {"(+2/+1)": {"VASP_eV": 3.36, "dft_eV": 3.41, "difference_as_percent_of_the_gap": 0.5}, "(+1/0)": {"VASP_eV": 8.14, "dft_eV": 8.06, "difference_as_percent_of_the_gap": -0.8}, "(0/−2)": {"VASP_eV": 9.15, "dft_eV": 9.15, "difference_as_percent_of_the_gap": 0.0}}, "formation_energy_from_the_elements_in_mid_gap": {"VASP_eV": -1.23, "dft_eV": -1.26, "difference_as_percent": -1.9}, "search_by_charge": {"+2": "It found no state more than 0.05 eV lower.", "+1": "It found no state more than 0.05 eV lower.", "0": "It found no state more than 0.05 eV lower.", "−2": "It found no state more than 0.05 eV lower."}}, "g0w0": {"method": "Our DFT code ran G₀W₀ from r²SCAN, without spin–orbit coupling, on the host's own cell, with a k-mesh of 4×4×4, and on the defect's closed shells, with the supercell's 60 sites and one k-point. A closed shell's quasiparticle gives the level with the atoms held, and our own code corrects that for the cell's size, taking its charge as a point. VASP's energy of the relaxation that follows is added where an electron leaves, and subtracted where one arrives. A level that takes several electrons at once is the mean of its steps. These levels weren't converged in the cell's size or checked against measurements, and a d or f level can depend strongly on the functional from which G₀W₀ starts.", "host's_gap_eV": 11.57, "levels": {"(+2/+1)": {"r²SCAN's_level_as_percent_of_HSE06's_gap": 36, "G₀W₀'s_level_above_its_valence_band_eV": 3.65, "as_percent_of_its_gap": 32, "steps": [{"from_charge": 2, "to_charge": 1, "G₀W₀'s_level_with_the_atoms_held_eV": 5.28, "r²SCAN's_relaxation_energy_eV": 1.49, "change_in_a_larger_supercell_eV": -0.14}]}}}}, "HSE06": {"method": {"name": "HSE06 supercell at one k-point, with the atoms relaxed from where r²SCAN left them after a search in PBEsol, and corrected for its size, with r²SCAN's changes of energy in a larger supercell of 117 atoms", "program": "Our DFT code, after the semilocal runs in VASP 6.6.1, with our own scripts for the search, the relaxations and the size correction", "known_error": "Levels of a 4f shell weren't checked against measurement. In r²SCAN, Eu's lay 1.1 and 2.9 eV nearer the valence band, in two crystals, than an empirical model of spectra puts them."}, "values": {"host_band_gap_eV": 9.44, "stable_charges": [2, 1, 0, -2], "further_charges_may_be_stable": true, "transition_levels": [{"charges": "+2/+1", "above_valence_band_eV": 3.13, "below_conduction_band_eV": 6.31}, {"charges": "+1/0", "above_valence_band_eV": 8.54, "below_conduction_band_eV": 0.9}, {"charges": "0/-2", "above_valence_band_eV": 9.21, "below_conduction_band_eV": 0.23}], "capture_of_a_carrier": {"charge_before": 2, "captures": "electron", "zero_phonon_line_eV": 6.31, "relaxation_energy_eV": 1.76, "mean_phonon_energy_meV": 61, "huang_rhys_factor": 29.0, "classical_barrier_to_nonradiative_capture_eV": 2.95, "emission_peak_if_radiative_eV": 4.55, "emission_width_at_300_K_eV": 0.85}}}, "DD-RSH-CAM": {"method": {"name": "DD-RSH-CAM supercell at one k-point, with the atoms relaxed from where r²SCAN left them after a search in PBEsol, and corrected for its size, with r²SCAN's changes of energy in a larger supercell of 117 atoms", "program": "Our DFT code, after the semilocal runs in VASP 6.6.1, with our own scripts for the search, the relaxations and the size correction", "known_error": "Levels of a 4f shell weren't checked against measurement. In r²SCAN, Eu's lay 1.1 and 2.9 eV nearer the valence band, in two crystals, than an empirical model of spectra puts them."}, "values": {"host_band_gap_eV": 13.34, "stable_charges": [2, 1, 0, -2], "further_charges_may_be_stable": true, "transition_levels": [{"charges": "+2/+1", "above_valence_band_eV": 5.8, "below_conduction_band_eV": 7.55}, {"charges": "+1/0", "above_valence_band_eV": 11.51, "below_conduction_band_eV": 1.84}, {"charges": "0/-2", "above_valence_band_eV": 12.1, "below_conduction_band_eV": 1.24}], "capture_of_a_carrier": {"charge_before": 2, "captures": "electron", "zero_phonon_line_eV": 7.55, "relaxation_energy_eV": 2.03, "mean_phonon_energy_meV": 63, "huang_rhys_factor": 32.5, "classical_barrier_to_nonradiative_capture_eV": 3.73, "emission_peak_if_radiative_eV": 5.51, "emission_width_at_300_K_eV": 0.92}}}}, "agreement": "The functionals r²SCAN, HSE06 and DD-RSH-CAM agree that this defect can turn positive (a donor level) or negative (an acceptor level), and that it is stable at a charge of +2, +1, 0 and −2. A level counts here however deep it is, and needn't dope the crystal. Further charges may be stable in each. Of the levels that can be compared, (+2/+1) differs most: r²SCAN, HSE06 and DD-RSH-CAM put it 36%, 33% and 43% of the way up their gaps, and differ by 10% of the gap. These results aren't independent: the hybrids start from r²SCAN's structures and spins, or from each other's, and try no other charge, and r²SCAN takes HSE06's band edges.", "formation_energy_from_the_elements_in_mid_gap": {"about": "The guest comes from its element at 0 K, and any atom that it replaces returns to its own, so no compound limits their chemical potentials. The Fermi level is in the middle of HSE06's gap, and each method has its own lowest charge there. The elements have r²SCAN's structures and magnetic orders in each method, but for weak moments and moves worth under 0.05 eV, and any change that r²SCAN found in a larger supercell is added in each. Unless it's noted otherwise, the r²SCAN and rev-vdW-DF2 values are VASP's, shifted by our DFT code's difference from it on single points in r²SCAN. The HSE06 value comes from the same code and supercells as its levels, with no dispersion forces. The rev-vdW-DF2 value comes from single points in VASP on r²SCAN's structures and spins, at each charge within 0.5 eV of the lowest in r²SCAN. HSE06's and rev-vdW-DF2's formation energies haven't been checked against measurements. HSE06's value rests on elemental Ce, and a hybrid is poorly suited to a metal with partly filled d bands.", "r²SCAN": {"program": "VASP, shifted towards our DFT code", "charge": 1, "energy_eV": -1.26}, "HSE06": {"program": "our DFT code", "charge": 1, "energy_eV": -2.26, "by_charge_with_fermi_level_at_valence_band_top_eV": {"+2": -10.12, "+1": -6.99, "0": 1.56, "−2": 19.98}}, "rev-vdW-DF2": {"program": "VASP, shifted towards our DFT code", "charge": 1, "energy_eV": -0.55}, "agreement": {"on_the_sign": "they agree", "spread_eV": 1.71, "spread_as_percent_of_the_mean_size": 126}}, "explaining_quantities": {"about": "These are for the first supercell, and the charges that came out stable, except those whose energy is only an estimate. Each functional relaxes from the last one's structure, and stops once it's predicted to gain under 8 meV more (16 in r²SCAN, after its first step), so distances may be a few hundredths of an Å off its own minimum, or still the last one's. One k-point can split bonds that should be equal, by as much as 6% for a soft centre in a narrow gap, and so a splitting of that size doesn't show a real distortion. A guest's move off its site may be false too. Orbitals are Kohn–Sham ones at the supercell's one k-point, which misses the band edges, and count from that functional's own valence-band top with no correction for the cell's charge, so they aren't transition levels. The nearest atoms needn't all be bonded.", "host_band_edges_on_r²SCAN's_structure_with_the_mean_potentials_aligned": {"r²SCAN": {"valence_band_top_eV": 0.0, "conduction_band_bottom_eV": 8.04}, "HSE06": {"valence_band_top_eV": -1.04, "conduction_band_bottom_eV": 8.41}}, "host_static_permittivity_in_r²SCAN_principal_values": [7.2, 7.2, 7.2], "r²SCAN": {"moments_and_shares": "within VASP's atomic spheres", "nearest_atoms_of_the_replaced_atom_Å": {"F": [2.35, 2.35, 2.35, 2.35, 2.35, 2.35, 2.35, 2.35]}, "by_charge": {"+2": {"nearest_atoms_Å": {"F": [2.26, 2.26, 2.26, 2.26, 2.26, 2.27, 2.27, 2.27]}, "guest_off_its_site_Å": 0.01, "largest_move_of_a_host_atom_Å": 0.09, "the_cell's_moment_μB": 0, "highest_filled_orbital": {"eV": -0.18, "percent_on_the_guest": 0}, "lowest_empty_orbital": {"eV": 2.14, "percent_on_the_guest": 95}}, "+1": {"nearest_atoms_Å": {"F": [2.36, 2.36, 2.37, 2.37, 2.38, 2.39, 2.39, 2.4]}, "guest_off_its_site_Å": 0.01, "largest_move_of_a_host_atom_Å": 0.07, "the_cell's_moment_μB": 1, "moment_on_the_guest_μB": 0.97, "highest_filled_orbital": {"eV": 4.73, "percent_on_the_guest": 99}, "lowest_empty_orbital": {"eV": 5.78, "percent_on_the_guest": 99}}, "0": {"nearest_atoms_Å": {"F": [2.42, 2.42, 2.42, 2.42, 2.48, 2.48, 2.49, 2.49]}, "guest_off_its_site_Å": 0.15, "largest_move_of_a_host_atom_Å": 0.17, "the_cell's_moment_μB": 2, "moment_on_the_guest_μB": 1.41, "highest_filled_orbital": {"eV": 7.34, "percent_on_the_guest": 76}, "lowest_empty_orbital": {"eV": 8.01, "percent_on_the_guest": 88}}, "-2": {"nearest_atoms_Å": {"F": [2.45, 2.49, 2.51, 2.51, 2.53, 2.54, 2.65], "Ca": [3.55]}, "guest_off_its_site_Å": 0.26, "largest_move_of_a_host_atom_Å": 1.93, "the_cell's_moment_μB": 4, "moment_on_the_guest_μB": 1.7, "highest_filled_orbital": {"eV": 7.06, "percent_on_the_guest": 78}, "lowest_empty_orbital": {"eV": 7.81, "percent_on_the_guest": 95}}}}, "HSE06": {"moments_and_shares": "Hirshfeld's and Voronoi's, in our DFT code", "nearest_atoms_of_the_replaced_atom_Å": {"F": [2.35, 2.35, 2.35, 2.35, 2.35, 2.35, 2.35, 2.35]}, "by_charge": {"+2": {"nearest_atoms_Å": {"F": [2.24, 2.24, 2.24, 2.24, 2.25, 2.25, 2.25, 2.26]}, "guest_off_its_site_Å": 0.01, "largest_move_of_a_host_atom_Å": 0.11, "the_cell's_moment_μB": 0, "highest_filled_orbital": {"eV": -0.17, "percent_on_the_guest": 0}, "lowest_empty_orbital": {"eV": 4.43, "percent_on_the_guest": 94}}, "+1": {"nearest_atoms_Å": {"F": [2.36, 2.36, 2.36, 2.37, 2.37, 2.37, 2.37, 2.38]}, "guest_off_its_site_Å": 0.01, "largest_move_of_a_host_atom_Å": 0.07, "the_cell's_moment_μB": 1, "moment_on_the_guest_μB": 0.99, "highest_filled_orbital": {"eV": 4.07, "percent_on_the_guest": 96}, "lowest_empty_orbital": {"eV": 8.94, "percent_on_the_guest": 92}}, "0": {"nearest_atoms_Å": {"F": [2.4, 2.41, 2.41, 2.41, 2.46, 2.46, 2.47, 2.47]}, "guest_off_its_site_Å": 0.15, "largest_move_of_a_host_atom_Å": 0.17, "the_cell's_moment_μB": 2, "moment_on_the_guest_μB": 1.47, "highest_filled_orbital": {"eV": 7.99, "percent_on_the_guest": 39}, "lowest_empty_orbital": {"eV": 9.82, "percent_on_the_guest": 72}}, "-2": {"nearest_atoms_Å": {"F": [2.47, 2.49, 2.49, 2.51, 2.52, 2.53, 2.67], "Ca": [3.53]}, "guest_off_its_site_Å": 0.27, "largest_move_of_a_host_atom_Å": 1.88, "the_cell's_moment_μB": 4, "moment_on_the_guest_μB": 2.2, "highest_filled_orbital": {"eV": 7.72, "percent_on_the_guest": 37}, "lowest_empty_orbital": {"eV": 9.32, "percent_on_the_guest": 19}}}}, "DD-RSH-CAM": {"moments_and_shares": "Hirshfeld's and Voronoi's, in our DFT code", "nearest_atoms_of_the_replaced_atom_Å": {"F": [2.35, 2.35, 2.35, 2.35, 2.35, 2.35, 2.35, 2.35]}, "by_charge": {"+2": {"nearest_atoms_Å": {"F": [2.23, 2.23, 2.23, 2.23, 2.23, 2.23, 2.23, 2.23]}, "guest_off_its_site_Å": 0.0, "largest_move_of_a_host_atom_Å": 0.13, "the_cell's_moment_μB": 0, "highest_filled_orbital": {"eV": -0.18, "percent_on_the_guest": 0}, "lowest_empty_orbital": {"eV": 10.58, "percent_on_the_guest": 94}}, "+1": {"nearest_atoms_Å": {"F": [2.35, 2.35, 2.36, 2.37, 2.37, 2.36, 2.36, 2.37]}, "guest_off_its_site_Å": 0.0, "largest_move_of_a_host_atom_Å": 0.07, "the_cell's_moment_μB": 1, "moment_on_the_guest_μB": 0.99, "highest_filled_orbital": {"eV": 3.04, "percent_on_the_guest": 96}, "lowest_empty_orbital": {"eV": 13.76, "percent_on_the_guest": 43}}, "0": {"nearest_atoms_Å": {"F": [2.43, 2.43, 2.44, 2.44, 2.46, 2.46, 2.47, 2.47]}, "guest_off_its_site_Å": 0.12, "largest_move_of_a_host_atom_Å": 0.18, "the_cell's_moment_μB": 2, "moment_on_the_guest_μB": 1.52, "highest_filled_orbital": {"eV": 9.78, "percent_on_the_guest": 41}, "lowest_empty_orbital": {"eV": 13.86, "percent_on_the_guest": 19}}, "-2": {"nearest_atoms_Å": {"F": [2.48, 2.51, 2.51, 2.53, 2.53, 2.54, 2.66], "Ca": [3.57]}, "guest_off_its_site_Å": 0.25, "largest_move_of_a_host_atom_Å": 1.86, "the_cell's_moment_μB": 4, "moment_on_the_guest_μB": 2.25, "highest_filled_orbital": {"eV": 9.59, "percent_on_the_guest": 37}, "lowest_empty_orbital": {"eV": 13.26, "percent_on_the_guest": 18}}}}}, "structure": {"host": {"relaxed_in": "r²SCAN", "relaxed_by": "our DFT code", "cell": {"a": 5.438}, "sites": [["Ca", "4a", 0, 0, 0], ["F", "8c", 0.25, 0.25, 0.25]], "starting_structure": "a measured one from the Crystallography Open Database"}, "defect_in_r²SCAN": {"supercell_vectors_Å": [[-2.719, 5.438, 8.157], [8.157, 5.438, 2.719], [-8.157, 5.438, -2.719]], "the_16_nearest_atoms_from_the_guest_by_charge_Å": {"+2": [["F", 1.3, 1.31, 1.3], ["F", 1.3, -1.32, 1.3], ["F", -1.31, 1.31, 1.29], ["F", -1.31, -1.31, 1.29], ["F", 1.3, 1.31, -1.31], ["F", 1.31, -1.31, -1.3], ["F", -1.3, 1.31, -1.31], ["F", -1.3, -1.32, -1.31], ["Ca", 2.75, 0.0, 2.79], ["Ca", -2.8, 0.0, 2.75], ["Ca", 2.79, 0.0, -2.76], ["Ca", 0.01, 2.79, 2.77], ["Ca", 2.77, 2.79, -0.02], ["Ca", 0.01, -2.79, 2.77], ["Ca", -2.76, 0.0, -2.8], ["Ca", 2.77, -2.79, -0.02]], "+1": [["F", -1.36, 1.37, -1.35], ["F", 1.38, -1.37, -1.35], ["F", -1.36, 1.37, 1.37], ["F", 1.37, -1.37, 1.37], ["F", -1.37, -1.38, -1.37], ["F", 1.39, 1.38, -1.36], ["F", -1.37, -1.38, 1.39], ["F", 1.38, 1.38, 1.39], ["Ca", -2.74, 0.0, -2.75], ["Ca", -2.74, -2.76, 0.01], ["Ca", 2.77, 0.01, -2.73], ["Ca", 0.0, -2.76, -2.74], ["Ca", 0.0, 2.77, -2.74], ["Ca", -2.76, 0.0, 2.75], ["Ca", -2.75, 2.77, 0.01], ["Ca", 0.01, -2.77, 2.76]], "0": [["F", -1.21, 1.48, 1.47], ["F", -1.22, 1.47, -1.48], ["F", -1.21, -1.49, 1.47], ["F", -1.21, -1.49, -1.48], ["F", 1.52, 1.38, 1.39], ["F", 1.52, 1.38, -1.39], ["F", 1.52, -1.4, -1.39], ["F", 1.52, -1.39, 1.39], ["Ca", -2.6, -0.01, 2.68], ["Ca", -2.59, -0.01, -2.71], ["Ca", -2.59, 2.71, 0.0], ["Ca", -2.6, -2.72, 0.0], ["Ca", 0.18, 2.77, 2.76], ["Ca", 0.16, 2.77, -2.77], ["Ca", 0.18, -2.78, 2.77], ["Ca", 0.16, -2.79, -2.77]], "-2": [["F", 1.28, 1.66, 1.28], ["F", 1.26, -1.29, -1.72], ["F", -1.73, -1.3, 1.27], ["F", 1.25, 1.54, -1.54], ["F", -1.58, 1.54, 1.23], ["F", -1.57, -1.27, -1.54], ["F", -1.52, 1.52, -1.54], ["Ca", 2.5, 0.0, 2.52], ["Ca", 2.5, -2.52, 0.0], ["Ca", -0.01, -2.51, 2.51], ["Ca", -0.16, 2.86, 2.58], ["Ca", 2.58, 0.14, -2.87], ["Ca", -2.86, 0.13, 2.6], ["Ca", 2.6, 2.86, -0.13], ["Ca", -0.18, -2.6, -2.87], ["Ca", -2.91, -2.63, -0.14]]}}}, "notes": {"on all the methods": ["Charges from +2 to −2 were calculated, in a supercell of 60 atoms whose images lie 10.2 Å apart. There, at one mean-value k-point, away from Γ, VASP relaxed 76 defect structures with PBEsol, and then, with r²SCAN, the best at each charge that the defect held. A relaxation stops, often at its first step in the second functional, once it is predicted to gain under 4 meV more in the first or 8 meV in the second (16 after its first step), and that gain is counted. One that runs out of steps may have up to 50 meV left. The size correction (after Kumagai and Oba) uses a static permittivity of 7.2. Of the structures in PBEsol, 36 began from random distortions, at charges of +2, +1, 0, −1 and −2. Where PBEsol left other forms near the best there, the lowest few were relaxed in r²SCAN too. Last, two in PBEsol began from the best structure of a nearby charge. That stage, with its finds carried to nearby charges, lowered the first supercell's own state by 0.55 eV at −2. Since the first supercell's size can decide between close structures, one more of them, at a charge of −1, was relaxed in r²SCAN in a larger one too. No clearly lower state came of that.", "Only the nearest neighbours are listed, so longer bonds may be left out.", "Every value leaves out spin–orbit coupling, which in r²SCAN hardly changes the host's gap.", "The host was relaxed with its symmetry kept. On a coarser k-mesh that both codes took, VASP's gap with the supercell's PAW files differs from our DFT code's in HSE06 by −0.006 eV (−0.1%), and in DD-RSH-CAM by −0.030 eV (−0.2%).", "DD-RSH-CAM's share of exact exchange comes from the electronic permittivity in r²SCAN, and wasn't made self-consistent. Fitted to the screening in the random-phase approximation on r²SCAN's bands, its inverse range is 1.51 Å⁻¹.", "The search can still miss a lower structure. In 91 settled defects of a random sample, twelve further random starting structures at each charge that they held lowered the least energy at some Fermi level by over 0.1 eV in 11, in r²SCAN's first supercell. The median of those falls was 0.4 eV (17% of the gap), and the largest 1.9 eV. Counting unstable charges too, 27 of 424 states fell by over 0.1 eV. This record's values include no such further random structures.", "To scale any error here, 0.1 eV is 1.1% of this crystal's gap in HSE06. The tests and other runs of ours that the methods' notes cite mostly used earlier builds of the programs."], "on r²SCAN": ["Aligned by the mean electrostatic potential, HSE06's valence-band top lies 1.04 eV below r²SCAN's, and its conduction-band bottom 0.37 eV above r²SCAN's, whose gap is 8.04 eV with the supercell's settings. Unless it is said below, a deep level stays put while those edges move, so its depth changes by that edge's shift.", "With r²SCAN, VASP also relaxed the states that are stable or nearly so in a larger supercell, of 117 atoms whose images lie 12.8 Å apart, and corrected them likewise. That changed their energies by +0.14 eV at +2, 0.00 eV at +1, 0.00 eV at 0, +0.03 eV at −1 and +0.08 eV at −2. The results include those changes, while the structures and the relaxation that follows a capture are the first cell's. Any other charge takes the change of the nearest one that was repeated. Counting from the valence-band top, the first cell alone gave (+2/+1) at 3.49 eV; (+1/0) at 8.14 eV; (0/−2) at 9.11 eV. A still larger cell might move (+2/+1) by up to as much again, either way.", "The level (0/−2) takes more than one electron at once, but there the charge −1 lies 0.02 eV higher, so near that a negative U isn't shown.", "At a charge of +2, it has 8 F at 2.26 Å, where Ca had 8 F at 2.35 Å. At a charge of +1, with one unpaired electron and 99% of the atoms' spin on one Ce, it has 8 F at 2.36 to 2.40 Å, where Ca had 8 F at 2.35 Å. At a charge of 0, with two unpaired electrons and 91% of the atoms' spin on one Ce, it has 8 F at 2.42 to 2.49 Å, where Ca had 8 F at 2.35 Å. At a charge of −2, with four unpaired electrons and 75% of the atoms' spin on one Ce, it has 7 F at 2.45 to 2.65 Å, where Ca had 8 F at 2.35 Å (of which 1 F is now 4.02 Å away), and lies 0.3 Å off the site, and one F atom has moved 1.9 Å away from the defect's site.", "At a charge of +2 the defect can capture an electron from the conduction-band bottom, which frees 6.09 eV. The atoms then move, by 1.8 amu^½ Å in mass-weighted distance, and give 1.49 eV to phonons, so the emission peaks at 4.60 eV. Of that relaxation, 0.62 eV is the correction for the cell's size, mostly for the ions' polarisation beyond it. The motion and its forces are only those within the cell. By the forces that set off that motion, the phonons' mean energy is 60 meV, and so the Huang–Rhys factor is 25. That makes the band 0.70 eV wide at half its height in the cold, and 0.78 eV at 300 K. The two states' parabolas cross 3.5 eV up, which is the classical barrier to capture without light. Any error in HSE06's gap passes into these energies. Stiff modes rule the phonons' mean energy, so the Huang–Rhys factor is a lower bound. This isn't the light of a transition within Ce's own d or f shells, which wasn't calculated. In our tests of an earlier version of this method in GaN, emission peaks were 0.15 to 0.9 eV too low, or 4 to 26% of its gap.", "Where Ce has a partly filled d or f shell, its levels are less sure, since r²SCAN misplaces such a shell. Spin–orbit coupling is left out, though it is strong in the f shell of Ce. That near the conduction-band bottom, and at so high a charge, (0/−2) may not lie in the gap at all, given the error of the correction for the cell's size. The search stops at a charge of −2, though the defect may have room for more electrons. So a level may be missing, and the formation energy too high where the Fermi level is high. Runs beyond it were made, but some didn't settle or moved atoms too far out for this cell.", "The size correction reaches 1.5 eV in the first supercell, so the energy at a charge of +2 is less sure. The level (0/−2) lies inside r²SCAN's own conduction band, and would leave the gap if it moved with that edge to HSE06's. HSE06 often makes so wide a gap too narrow, by a few tenths of an eV or, in the widest, by over 2 eV, so levels may lie further from one edge or both than is given, and one just inside the true gap may be missed. The edges' error also passes into the formation energies of charged states, and of those with a shallow or localised carrier.", "The formation energies count from the elements at 0 K, and not from a real growth, since a compound that limits that is held out so that predictions can be checked on it. So they don't tell how readily the defect forms, and may be below zero."], "on HSE06": ["Our DFT code then relaxed the perfect cell and five of the defect's structures in HSE06, on the same lattice. The perfect cell's atoms hardly moved. The valence-band top is the perfect cell's highest level, moved by HSE06's step from its k-point to the true top, and the gap of 9.4 eV is HSE06's by our DFT code.", "At each structure's end our DFT code searched for a lower electronic state, with the net spin free. The atoms were held in that search, so it can miss a state that is lower only once they have moved. For the states that count it found none more than 0.03 eV lower.", "With r²SCAN, VASP also relaxed the states that are stable or nearly so in a larger supercell, of 117 atoms whose images lie 12.8 Å apart, and corrected them likewise. That changed their energies by +0.14 eV at +2, 0.00 eV at +1, 0.00 eV at 0, +0.03 eV at −1 and +0.08 eV at −2. HSE06 wasn't run in that cell, and its energies at those charges are given the same changes. A still larger cell might move a level by up to as much again, either way. Any other charge takes the change of the nearest one that was repeated.", "As the Fermi level rises through the gap, the defect's charge goes from +2 to +1, then 0, then −2. (+2/+1) lies 3.13 eV above the valence-band top and 6.31 eV below the conduction-band bottom. (+1/0) lies 8.54 eV above the valence-band top and 0.90 eV below the conduction-band bottom. (0/−2) lies 9.21 eV above the valence-band top and 0.23 eV below the conduction-band bottom. It takes more than one electron at once, but there the charge −1 lies 0.01 eV higher, so near that a negative U isn't shown.", "Counting from the valence-band top, the study from r²SCAN's energies, in the same gap, has (+2/+1) at 3.36 eV; (+1/0) at 8.14 eV; (0/−2) at 9.15 eV.", "At a charge of +2, it has 8 F at 2.25 Å, where Ca had 8 F at 2.35 Å. At a charge of +1, with one unpaired electron and 99% of the atoms' spin on one Ce, it has 8 F at 2.37 Å, where Ca had 8 F at 2.35 Å. At a charge of 0, with two unpaired electrons and 74% of the atoms' spin on one Ce, it has 8 F at 2.40 to 2.47 Å, where Ca had 8 F at 2.35 Å. At a charge of −2, with four unpaired electrons and 55% of the atoms' spin on one Ce, it has 7 F at 2.47 to 2.67 Å, where Ca had 8 F at 2.35 Å (of which 1 F is now 3.96 Å away), and lies 0.3 Å off the site, and one F atom has moved 1.9 Å away from the defect's site.", "The defect's own relaxation in HSE06 gained 0.03 eV at +2, 0.03 eV at +1, 0.01 eV at 0, 0.29 eV at −1 and 0.01 eV at −2.", "At a charge of +2 the defect can capture an electron from the conduction-band bottom, which frees 6.31 eV. The atoms then move, by 1.9 amu^½ Å in mass-weighted distance, and give 1.76 eV to phonons, so the emission peaks at 4.55 eV. Of that relaxation, 0.64 eV is the correction for the cell's size, mostly for the ions' polarisation beyond it. The motion and its forces are only those within the cell. By the forces that set off that motion, the phonons' mean energy is 61 meV, and so the Huang–Rhys factor is 29. That makes the band 0.77 eV wide at half its height in the cold, and 0.85 eV at 300 K. The two states' parabolas cross 3.0 eV up, which is the classical barrier to capture without light. Any error in HSE06's gap passes into these energies. Stiff modes rule the phonons' mean energy, so the Huang–Rhys factor is a lower bound. This isn't the light of a transition within Ce's own d or f shells, which wasn't calculated. This hybrid's light, as it's calculated here, wasn't checked against measurement.", "Where Ce has a partly filled d or f shell, its levels are less sure, since its starting structures and spins come from semilocal functionals, and a hybrid too can misplace such a shell. Spin–orbit coupling is left out, though it is strong in the f shell of Ce. That near the conduction-band bottom, and at so high a charge, (0/−2) may not lie in the gap at all, given the error of the correction for the cell's size. The search stops at a charge of −2, though the defect may have room for more electrons. So a level may be missing where the Fermi level is high. Runs beyond it were made, but some didn't settle or moved atoms too far out for this cell.", "HSE06 often makes so wide a gap too narrow, by a few tenths of an eV or, in the widest, by over 2 eV, so levels may lie further from one edge or both than is given, and one just inside the true gap may be missed."], "on DD-RSH-CAM": ["Our DFT code then relaxed the perfect cell and five of the defect's structures in DD-RSH-CAM, on the same lattice. The perfect cell's atoms hardly moved. The valence-band top is the perfect cell's highest level, moved by DD-RSH-CAM's step from its k-point to the true top, and the gap of 13.3 eV is DD-RSH-CAM's by our DFT code. DD-RSH-CAM's share of exact exchange falls from 100% at short range to 46% at long range, which is the inverse of the crystal's electronic permittivity, and is half way between at 0.3 Å.", "At each structure's end our DFT code searched for a lower electronic state, with the net spin free. The atoms were held in that search, so it can miss a state that is lower only once they have moved. For the states that count it found none more than 0.03 eV lower.", "With r²SCAN, VASP also relaxed the states that are stable or nearly so in a larger supercell, of 117 atoms whose images lie 12.8 Å apart, and corrected them likewise. That changed their energies by +0.14 eV at +2, 0.00 eV at +1, 0.00 eV at 0, +0.03 eV at −1 and +0.08 eV at −2. DD-RSH-CAM wasn't run in that cell, and its energies at those charges are given the same changes. A still larger cell might move a level by up to as much again, either way. Any other charge takes the change of the nearest one that was repeated.", "As the Fermi level rises through the gap, the defect's charge goes from +2 to +1, then 0, then −2. (+2/+1) lies 5.80 eV above the valence-band top and 7.55 eV below the conduction-band bottom. (+1/0) lies 11.51 eV above the valence-band top and 1.84 eV below the conduction-band bottom. (0/−2) lies 12.10 eV above the valence-band top and 1.24 eV below the conduction-band bottom. It takes more than one electron at once (negative U), and there the charge −1 lies 0.12 eV higher.", "Counting from the valence-band top, the study from r²SCAN's energies, in HSE06's gap of 9.4 eV, has (+2/+1) at 3.36 eV; (+1/0) at 8.14 eV; (0/−2) at 9.15 eV. That puts (+2/+1) 6.09 eV, (+1/0) 1.31 eV and (0/−2) 0.29 eV below HSE06's conduction-band bottom.", "At a charge of +2, it has 8 F at 2.23 Å, where Ca had 8 F at 2.35 Å. At a charge of +1, with one unpaired electron and 99% of the atoms' spin on one Ce, it has 8 F at 2.36 Å, where Ca had 8 F at 2.35 Å. At a charge of 0, with two unpaired electrons and 76% of the atoms' spin on one Ce, it has 8 F at 2.43 to 2.47 Å, where Ca had 8 F at 2.35 Å. At a charge of −2, with four unpaired electrons and 56% of the atoms' spin on one Ce, it has 7 F at 2.48 to 2.66 Å, where Ca had 8 F at 2.35 Å (of which 1 F is now 3.96 Å away), and lies 0.3 Å off the site, and one F atom has moved 1.9 Å away from the defect's site.", "The defect's own relaxation in DD-RSH-CAM gained 0.09 eV at +2, 0.04 eV at +1, 0.02 eV at 0, 0.32 eV at −1 and 0.04 eV at −2.", "At a charge of +2 the defect can capture an electron from the conduction-band bottom, which frees 7.55 eV. The atoms then move, by 2.0 amu^½ Å in mass-weighted distance, and give 2.03 eV to phonons, so the emission peaks at 5.51 eV. Of that relaxation, 0.69 eV is the correction for the cell's size, mostly for the ions' polarisation beyond it. The motion and its forces are only those within the cell. By the forces that set off that motion, the phonons' mean energy is 63 meV, and so the Huang–Rhys factor is 32. That makes the band 0.84 eV wide at half its height in the cold, and 0.92 eV at 300 K. The two states' parabolas cross 3.7 eV up, which is the classical barrier to capture without light. Any error in DD-RSH-CAM's gap passes into these energies. Stiff modes rule the phonons' mean energy, so the Huang–Rhys factor is a lower bound. This isn't the light of a transition within Ce's own d or f shells, which wasn't calculated. This hybrid's light, as it's calculated here, wasn't checked against measurement.", "Where Ce has a partly filled d or f shell, its levels are less sure, since its starting structures and spins come from semilocal functionals, and a hybrid too can misplace such a shell. Spin–orbit coupling is left out, though it is strong in the f shell of Ce. The search stops at a charge of −2, though the defect may have room for more electrons. So a level may be missing where the Fermi level is high. Runs beyond it were made, but some didn't settle or moved atoms too far out for this cell.", "In our tests on seven alkali halides, DD-RSH-CAM's gap was within 0.45 eV of the measured one in five, and 0.8 and 1.3 eV too wide in the two fluorides. So this gap may be too wide, and levels may lie nearer one edge or both than is given."]}, "run_times": ["HSE06 single point, with a search for lower states, in our DFT code, 2 runs (60 atoms): 194 to 602 s each on 8 vCPUs (AMD EPYC).", "HSE06 relaxation, with a search for lower states, in our DFT code, 6 runs (60 atoms): 82 to 5,242 s each on 8 vCPUs (AMD EPYC, Intel Xeon).", "HSE06 band edges of the host in our DFT code (3 atoms): 7 s on 16 vCPUs (AMD EPYC).", "DD-RSH-CAM single point, with a search for lower states, in our DFT code, 2 runs (60 atoms): 270 to 1,767 s each on 8 vCPUs (AMD EPYC).", "DD-RSH-CAM relaxation, with a search for lower states, in our DFT code, 6 runs (60 atoms): 139 to 21,372 s each on 8 vCPUs (AMD EPYC, Intel Xeon).", "DD-RSH-CAM band edges of the host in our DFT code (3 atoms): 8 s on 16 vCPUs (AMD EPYC).", "HSE06 single point of a reference in our DFT code, 2 runs (1 atoms): 13 to 25 s each on 8 vCPUs (AMD EPYC).", "r²SCAN single point, with a search for lower states, in our DFT code, 5 runs (60 atoms): 30 to 583 s each on 8 vCPUs (AMD EPYC, Intel Xeon).", "r²SCAN single point of a reference in our DFT code, 2 runs (1 atoms): 3 to 18 s each on 8 vCPUs (AMD EPYC, Intel Xeon).", "G₀W₀ of the host in our DFT code (3 atoms): 6 s on 16 vCPUs (AMD EPYC).", "G₀W₀ of a doped supercell in our DFT code (60 atoms): 40 s on 16 vCPUs (AMD EPYC)."]}